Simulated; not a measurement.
{"formula": "TlPrIn2I6", "space_group": "R3", "property": "Bader charges", "method": {"name": "r²SCAN+rVV10, with Bader's analysis of the density", "program": "our DFT code", "known_error": "In our tests on ten compounds of lanthanides with 4f in the core, our DFT code's charge on the lanthanide was 0.03 to 0.08 e higher than VASP's, and no other element's differed by more."}, "notes": ["A Bader charge is not an oxidation state: in a salt it's usually smaller, and in an alloy it also counts how the atoms share the space.", "Our own script averages the atoms' charges, and gives any maximum of the density on a bond between two like atoms of a non-metal or metalloid to those atoms.", "The values leave out spin–orbit coupling.", "The remaining notes are on the crystal's structure and ground state.", "Pr is calculated as trivalent, with its 4f electrons held in the core, so their moment and levels are left out. Its PAW file is pslibrary's, regenerated with an added f projector that was set by agreement with VASP.", "The gap in r²SCAN+rVV10 is usually too narrow, but the 4f levels that are left out, above all Pr's and Tb's, can really lie inside a wide gap, and make the real one narrower still.", "With spin–orbit coupling a gap in r²SCAN+rVV10 is usually too narrow, so it needn't be nearer the real one than the gap without.", "The ground state's values with spin–orbit coupling are our DFT code's without it, plus the changes that VASP finds in r²SCAN, since our DFT code can't add it with our PAW files that hold 4f electrons in the core."], "caution": "The crystal's structure or ground state is in some doubt; see the notes after the results.", "values": {"mean_charges_e": {"Tl": 0.62, "Pr": 1.9, "In": 0.66, "I": -0.64}, "mean_basin_volumes_Å3": {"Tl": 33.6, "Pr": 22.0, "In": 33.4, "I": 52.9}}, "structure": {"cell": {"a": 8.651, "c": 21.143}, "sites": [["Tl", "3a", 0, 0, 0], ["Pr", "3a", 0, 0, 0.4842], ["In", "3a", 0, 0, 0.2764], ["In", "3a", 0, 0, 0.7952], ["I", "9b", 0.0049, 0.3892, 0.2291], ["I", "9b", 0.0448, 0.6557, 0.0563]], "relaxed_in": "r²SCAN+rVV10", "starting_structure": "a calculated one from the Alexandria database"}, "ground_state": {"method": "r²SCAN+rVV10", "program": "our DFT code", "energy_above_hull_meV_per_atom": 84, "magnetic_order_without_4f_moments": "none"}, "notes_on_the_results": {"notes": ["The basins leave out 4% of the cell, where the density is under 0.001 electrons per bohr³.", "The remaining notes are on the crystal's structure and ground state.", "The crystal's relaxation moved far from the starting structure.", "The ground state's band edges weren't searched for again with spin–orbit coupling, so its gap with that may be too wide."]}, "run_times": {"this_property": ["Our DFT code, r²SCAN+rVV10 single point with Bader charges (10 atoms, 98 k-points): 28 s on 4 vCPUs (AMD EPYC)."]}}